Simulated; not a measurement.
{"formula": "AgPaSe3", "space_group": "C2/m", "property": "Bader charges", "method": {"name": "r²SCAN+rVV10, with Bader's analysis of the density", "program": "our DFT code", "known_error": "In our tests on over 100 crystals, our DFT code's and VASP's mean charges of an element differed by 0.01 e in the median, and by about 0.3 e at most, in perchlorates, where our DFT code's match a calculation with all the electrons."}, "notes": ["A Bader charge is not an oxidation state: in a salt it's usually smaller, and in an alloy it also counts how the atoms share the space.", "Our own script averages the atoms' charges, and gives any maximum of the density on a bond between two like atoms of a non-metal or metalloid to those atoms.", "The values leave out spin–orbit coupling.", "The remaining notes are on the crystal's structure and ground state.", "Few compounds of Pa have been made, so a missing competing phase is likelier than usual.", "r²SCAN+rVV10 puts Cu's and Ag's filled d levels too high, so such a compound's gap is typically 0.6 to 1.1 eV too narrow, and can close.", "With spin–orbit coupling a gap in r²SCAN+rVV10 is usually too narrow, so it needn't be nearer the real one than the gap without."], "values": {"mean_charges_e": {"Ag": 0.39, "Pa": 2.13, "Se": -0.84}, "mean_basin_volumes_Å3": {"Ag": 19.7, "Pa": 19.8, "Se": 31.4}}, "structure": {"cell": {"a": 7.198, "b": 12.333, "c": 6.592, "beta": 113.81}, "sites": [["Ag", "4g", 0, 0.1747, 0], ["Pa", "4h", 0, 0.3335, 0.5], ["Se", "4i", 0.2673, 0, 0.2381], ["Se", "8j", 0.2452, 0.3322, 0.2643]], "relaxed_in": "r²SCAN+rVV10", "starting_structure": "a calculated one from the Alexandria database"}, "ground_state": {"method": "r²SCAN+rVV10", "program": "our DFT code", "energy_above_hull_meV_per_atom": 36, "magnetic_order": "none"}, "notes_on_the_results": {"notes": ["The remaining notes are on the crystal's structure and ground state.", "The crystal lies 36 meV per atom above another structure of this formula, one from our own calculations in space group Cmcm."]}, "run_times": {"this_property": ["Our DFT code, r²SCAN+rVV10 single point with Bader charges (10 atoms, 135 k-points): 38 s on 4 vCPUs (AMD EPYC)."]}}